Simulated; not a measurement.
{"formula": "V4InGeN2", "space_group": "P-6m2", "property": "electric field gradients and quadrupole couplings", "method": {"name": "r²SCAN", "program": "dft", "known_error": "In our tests on 74 crystals, none a known magnet or with a U, 83 quadrupole couplings lay typically 10% from the measured ones, but small ones can be far off, and in four salts with nearly degenerate d orbitals Fe's Mössbauer splittings were mostly 1.6 to 3 times too large."}, "notes": ["The gradients are for atoms at rest. Vzz is the tensor's principal value of largest size. A coupling is the size of eQVzz/h, for the isotope's tabulated quadrupole moment Q (Stone, IAEA, INDC(NDS)-0833, 2021). A site's number counts its element's sites in the structure's order.", "Spin–orbit coupling is left out, which can move the gradients at and beside In. In our tests it moved some heavy elements' by next to nothing, and Bi's in Bi₂Se₃ by over half.", "The gradients are those of the magnetic state, whose order, uneven filling of the orbitals or slight distortion can give a site a gradient or an asymmetry that the structure's symmetry forbids. Where it makes a site's atoms differ, the largest is given. An NQR line leaves out the hyperfine field of that order, which would split it.", "The remaining notes are on the crystal's structure and ground state.", "r²SCAN can give a metal moments that are too large, or that the real one lacks, and can choose the wrong order."], "caution": "Some of these results are doubtful; see the notes after them.", "values": {"sites": {"V1": {"Vzz_1e21_V_per_m2": -1.39, "asymmetry": 0.0, "isotope": "51V", "quadrupole_coupling_size_MHz": 1.75, "highest_NQR_line_MHz": 0.376}, "V2": {"Vzz_1e21_V_per_m2": -0.43, "asymmetry": 0.0, "isotope": "51V", "quadrupole_coupling_size_MHz": 0.54, "highest_NQR_line_MHz": 0.116}, "In": {"Vzz_1e21_V_per_m2": -23.1, "asymmetry": 0.0, "Vzz_axis": "along c", "isotope": "115In", "quadrupole_coupling_size_MHz": 431, "highest_NQR_line_MHz": 71.8}, "Ge": {"Vzz_1e21_V_per_m2": -19.7, "asymmetry": 0.0, "isotope": "73Ge", "quadrupole_coupling_size_MHz": 93.3, "highest_NQR_line_MHz": 15.6}, "N": {"Vzz_1e21_V_per_m2": -0.12, "asymmetry": 0.0, "isotope": "14N", "quadrupole_coupling_size_MHz": 0.059, "highest_NQR_line_MHz": 0.044}}}, "structure": {"cell": {"a": 3.036, "c": 12.754}, "sites": [["V", "2g", 0, 0, 0.3432], ["V", "2h", "1/3", "2/3", 0.1838], ["In", "1a", 0, 0, 0], ["Ge", "1d", "1/3", "2/3", 0.5], ["N", "2i", "2/3", "1/3", 0.2621]], "relaxed_in": "r²SCAN", "starting_structure": "a calculated one from the Open Quantum Materials Database"}, "ground_state": {"method": "r²SCAN", "program": "dft", "energy_above_hull_meV_per_atom": 82, "magnetic_order": "ferrimagnetic"}, "notes_on_the_results": {"notes": ["By Löwdin's projections, In's p orbital along the axis of Vzz holds 1.09 electrons, and the two across it 0.66 each on average. These counts move charge from anions to cations, so they compare only between sites with like neighbours, and to about 0.03 electron. In our tests such counts followed large changes of a gradient, but not always those of about 10%.", "At V1, V2, Ge and N, a coarser mesh of k-points may change the gradient by up to a quarter, or by 0.04 × 10²¹ V/m² where it is small."]}, "run_times": {"this_property": ["r²SCAN single point with electric field gradients, 2 runs (8 atoms, spin-polarised): 47 s (2,205 k-points) and 73 s (5,103 k-points) on 16 vCPUs (AMD EPYC).", "r²SCAN single point (8 atoms, 1,024 k-points, spin-polarised): 86 s on 4 vCPUs (AMD EPYC).", "Together these used 38 vCPU-minutes."]}}